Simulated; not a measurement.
{"material": "amorphous In₁₅Se₆₆S₁₉", "nominal_atomic_percent": {"In": 15.0, "S": 19.0, "Se": 66.0}, "how_its_cells_were_made": "A learned potential (a NEP) cooled 6 melts of about 100 atoms (starting temperature 1200 K) at 0.7 K/ps, under 0.3 GPa, and another, PET-MAD, annealed them. VASP, in r²SCAN+rVV10 without spin, then relaxed each glass's atoms and volume at 0 K. The melts were cooled under a load, which was chosen to bring six trial glasses near their measured densities. So fast a quench leaves more disorder than a real glass has, and the composition may really crystallise or unmix.", "remarks": ["Some of these results are doubtful; see the notes after them."], "cell": "Number 1 of 5. One cell's values scatter about the glass's.", "atoms_in_the_cell": {"In": 14, "S": 19, "Se": 65}, "structure": {"method": "A learned potential's quench, last relaxed in r²SCAN+rVV10 by our DFT code.", "cubic_cell_side_angstrom": 14.097, "positions_angstrom": {"In": [[7.48, 4.36, 12.85], [6.93, 3.49, 1.99], [0.93, 13.98, 8.61], [0.14, 3.46, 9.37], [13.1, 2.4, 1.48], [4.79, 1.72, 13.61], [10.73, 6.2, 11.23], [3.16, 2.41, 3.28], [10.65, 5.68, 1.2], [10.52, 1.84, 11.18], [13.92, 3.79, 5.24], [13.31, 8.32, 12.95], [10.29, 3.31, 3.45], [0.47, 0.71, 12.12]], "S": [[9.36, 4.11, 11.27], [1.85, 1.57, 10.17], [10.7, 3.15, 0.87], [4.96, 9.49, 10.4], [12.91, 0.17, 0.13], [8.96, 11.44, 12.15], [3.7, 12.08, 7.27], [1.48, 7.27, 13.24], [11.0, 7.34, 13.49], [8.19, 12.31, 3.37], [8.96, 8.64, 2.43], [7.3, 2.08, 13.94], [1.9, 6.52, 7.66], [1.82, 12.66, 12.55], [1.48, 11.09, 4.74], [2.47, 8.9, 12.53], [12.97, 12.6, 3.19], [13.0, 6.99, 6.93], [4.49, 3.62, 1.56]], "Se": [[6.6, 12.81, 0.42], [10.48, 10.07, 3.26], [2.74, 13.97, 6.65], [1.14, 9.78, 8.11], [13.87, 8.64, 1.88], [7.97, 2.44, 4.03], [2.11, 2.09, 13.78], [6.32, 10.39, 0.89], [4.64, 13.77, 1.78], [4.27, 3.19, 11.45], [3.13, 8.19, 2.04], [11.53, 9.95, 7.93], [0.39, 6.23, 4.21], [2.24, 11.45, 9.3], [11.12, 8.13, 6.47], [6.48, 8.6, 11.76], [0.64, 13.16, 4.35], [13.14, 12.95, 10.29], [5.32, 7.35, 1.85], [9.54, 1.84, 6.89], [13.25, 5.73, 10.91], [0.57, 11.37, 11.34], [2.41, 6.66, 5.53], [11.49, 12.6, 4.89], [1.49, 0.99, 1.72], [9.14, 11.22, 10.01], [7.5, 7.0, 5.23], [6.92, 12.1, 5.16], [12.52, 1.97, 4.02], [11.01, 5.76, 3.74], [7.97, 5.7, 0.96], [9.71, 13.82, 4.0], [12.44, 8.96, 3.79], [8.03, 10.48, 6.5], [13.29, 8.07, 10.37], [10.78, 0.22, 13.59], [5.03, 0.63, 9.28], [2.19, 2.82, 5.63], [11.04, 0.68, 8.46], [8.85, 3.91, 7.59], [6.86, 3.65, 8.87], [13.98, 4.78, 0.8], [8.58, 13.5, 9.22], [5.69, 6.27, 3.94], [13.17, 1.63, 7.62], [4.96, 0.5, 3.92], [12.56, 4.83, 7.27], [5.68, 12.73, 8.35], [3.54, 11.13, 4.09], [12.87, 2.77, 11.63], [1.59, 5.12, 2.33], [3.28, 10.52, 1.83], [10.86, 11.91, 13.14], [6.69, 8.59, 6.77], [9.45, 7.66, 9.55], [5.18, 5.23, 12.19], [5.36, 2.33, 7.66], [3.22, 8.18, 10.51], [8.43, 9.4, 0.45], [2.4, 4.65, 8.69], [5.14, 13.14, 12.75], [13.48, 10.86, 6.94], [8.2, 0.57, 11.16], [13.48, 10.41, 0.38], [7.38, 6.87, 10.45]]}}, "density": {"method": "The volume that VASP's r²SCAN+rVV10 gave after the learned potential's quench.", "known_error": "It was about 4% under the measured density in 32 chalcogenide glasses and films.", "g_per_cm3": 4.36}, "thermal_conductivity": {"method": "Calculated by the harmonic theory of Allen and Feldman, in r²SCAN+rVV10 without spin, by our plane-wave PAW DFT code. That relaxed the cell's atoms again at its volume, to 0.003 eV/Å, and found its force constants by perturbation theory, at 300 eV and Γ. They were interpolated to 4×4×4 wavevectors, with the long-ranged forces of the Born charges. A mode's diffusivity sums its couplings to the others by the heat flux, and we gave that sum's delta function a Gaussian's standard deviation of 0.4 meV, which is four spacings of the lower half of the modes. The modes have Bose–Einstein statistics, and the structure is frozen at every temperature. Anharmonicity, the long free paths of sound waves, any electrons' heat and a film's interfaces are left out.", "known_error": "It usually reads low, and it failed its check on changes. For about 35 chalcogenide glasses and films at room temperature, it gave a median of about 0.75 of the measured value, and 0.6 to 1.15 for eight in ten. Most bulk selenides read about 0.7, as did Ge₂Sb₂Te₅, the best-measured film, while one laboratory's films and two Te-rich glasses mostly read high. It followed the changes among bulk Ge–Ga–Se glasses, but among like tellurides it did worse than assuming none. Other temperatures are unchecked, and many such glasses soften or crystallise below 600 K.", "at_300_k_w_per_m_k": 0.145, "along_x_y_and_z_at_300_k_w_per_m_k": [0.171, 0.135, 0.128], "by_temperature_w_per_m_k": {"100 K": 0.132, "150 K": 0.139, "200 K": 0.142, "250 K": 0.144, "300 K": 0.145, "400 K": 0.145, "500 K": 0.146, "600 K": 0.146}}, "dielectric_response": {"method": "Perturbation theory in r²SCAN+rVV10 by our DFT code, on one shifted k-point, with the ions' part from the harmonic modes at Γ. One soft mode can dominate that part in a cell.", "known_error": "These weren't checked against measurements, and defect levels in a quenched cell's gap can inflate them. In 99 chalcogenide cells the electronic constant was a median 6% above that of a method in VASP, and the static one 9%.", "electronic_dielectric_constant": 8.14, "static_dielectric_constant": 13.6, "mean_born_charges_e": {"In": 3.0, "S": -1.12, "Se": -0.32}}, "notes_on_the_results": {"remarks": ["1 of the 6 melts ended with crystallites or stacked layers, and is left out."]}, "run_times": ["r²SCAN+rVV10 relaxation, perturbation theory with a field and Allen–Feldman sums in our DFT code (98 atoms): 916 s on 16 vCPUs (AMD EPYC)."]}